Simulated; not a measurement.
{"formula": "In2Ti2O7", "space_group": "C2/m", "property": "point defect", "of": {"defect": "Cl on O's site", "site": ["O", "8j", 0.2322, 0.1699, 0.2062]}, "method": {"name": "r²SCAN supercell at one k-point, searched from several starting structures in PBEsol, relaxed in VASP, given its energies by single points in our DFT code, corrected for its size, and set against HSE06's band edges", "program": "VASP 6.6.1 for the supercells' structures, with our DFT code for their energies, our DFT code for the band edges and the permittivity, and pydefect 0.10.1 for the correction", "known_error": "Twenty donors' levels were 0.15 eV from measured ones on average, but the seven deeper than 0.1 eV were 0.4 off and the worst 1.4; formation energies were 0.5 eV off for Schottky and Frenkel pairs, nearly all in halides, and a like calculation of neutral oxygen vacancies was 0.8 eV off. All those tests but the oxygen vacancies' had VASP's energies for the supercells, and not our DFT code's. The cells weren't relaxed again in our DFT code, which would usually change the energies only slightly. A capture's relaxation and emission peak are more sensitive to that."}, "notes": ["Only the nearest neighbours are listed, so longer bonds may be left out. In such a compound of Ti, HSE06's gap may be too wide as well as too narrow, and the levels' depths err with it. The edges' error also passes into the formation energies of charged states, and of those with a shallow or localised carrier.", "The remaining notes are on the crystal's structure and ground state.", "In a wide-gap oxide of Ti, V, Nb, Ta, Mo or W, the gap in r²SCAN is typically 0 to 15% below the measured edge of absorption, by our tests."], "caution": "Some of these results are doubtful; see the notes after them.", "values": {"host_band_gap_eV": 4.86, "stable_charges": [1, 0], "further_charges_may_be_stable": true, "transition_levels": [{"charges": "+1/0", "above_valence_band_eV": 3.83, "below_conduction_band_eV": 1.03, "kind": "electron localised at the defect"}], "formation_energy_with_fermi_level_at_valence_band_top_eV": {"+1": -1.89, "0": 1.94, "-1": 7.14}, "formation_energy_with_fermi_level_in_mid_gap_eV": 0.54, "growth_for_these_energies": {"favours_the_defect": "most", "chemical_potentials_from_elements_at_0_K_eV": {"Cl": -1.86, "O": -3.0}, "in_equilibrium_with": ["the phases into which the crystal would decompose, in its place", "solid In₂O₃ from the Materials Project", "solid In₇Cl₉ from the Materials Project", "solid InOCl from the Materials Project"]}, "unpaired_electrons": {"+1": 0, "0": 1}, "capture_of_a_carrier": {"charge_before": 0, "captures": "hole", "zero_phonon_line_eV": 3.83, "relaxation_energy_eV": 0.8, "mean_phonon_energy_meV": 90, "huang_rhys_factor": 8.9, "classical_barrier_to_nonradiative_capture_eV": 2.89, "emission_peak_if_radiative_eV": 3.03, "emission_width_at_300_K_eV": 0.65}}, "structure": {"cell": {"a": 6.493, "b": 9.064, "c": 5.208, "beta": 100.72}, "sites": [["In", "4g", 0, 0.3117, 0], ["Ti", "4i", 0.2501, 0, 0.3994], ["O", "2c", 0, 0, 0.5], ["O", "4i", 0.429, 0, 0.7271], ["O", "8j", 0.2322, 0.1699, 0.2062]], "relaxed_in": "r²SCAN", "starting_structure": "a calculated one, made by putting other elements into a structure from the Materials Project or the Crystallography Open Database and relaxing it with the learned potential PET-OMat"}, "ground_state": {"method": "r²SCAN", "program": "our DFT code", "energy_above_hull_meV_per_atom": 33, "magnetic_order": "none"}, "notes_on_the_results": {"notes": ["Charges from +1 to −1 were calculated, in a supercell of 66 atoms whose images lie 10.4 Å apart. There, at one mean-value k-point, away from Γ, VASP relaxed 14 defect structures with PBEsol, and then, with r²SCAN, the best at each charge that the defect held. A relaxation stops, often at its first step in the second functional, once it is predicted to gain under 4 meV more in the first or 8 meV in the second, and that gain is counted. One that runs out of steps may have up to 50 meV left. The size correction (after Kumagai and Oba) uses a static permittivity of 10.6 to 18.1 by axis. Of three sites it is on the one that is lowest at a charge of +1, by 0.37 and 0.60 eV in PBEsol. Its other charges were started only there, and on another site its levels may differ.", "Aligned by the mean electrostatic potential, HSE06's valence-band top lies 0.67 eV below r²SCAN's, and its conduction-band bottom 0.39 eV above r²SCAN's, whose gap is 3.80 eV with the supercell's settings. Unless it is said below, a deep level stays put while those edges move, so its depth changes by that edge's shift.", "The formation energies and levels are from single points in our DFT code with r²SCAN, at the same k-point, on the structures that VASP relaxed: the perfect cell's and the defect's at charges of +1, 0 and −1, and also as the trapped electron distorts it. The elements' energies are our DFT code's too, as the chemical potentials are. The structures, the spins, the orbitals that decide which states count and the relaxation that follows a capture are VASP's. So are r²SCAN's own gap and band edges above, and the energy by which the perfect crystal traps a carrier, which therefore compares only roughly with the energies here.", "At the level (+1/0) the electron is localised on a single Ti (one with 1 Cl and 4 O neighbours). Its energy is taken from the orbital that it fills, in the distorted cell with that orbital empty, since r²SCAN would spread it out, and moves with the conduction-band bottom from r²SCAN to HSE06. It isn't known whether the defect can turn negative, since no starting structure put a second electron into the first one's distortion.", "At a charge of +1, it has 1 Ti at 2.34 Å, 2 In at 2.52 to 2.68 Å and 1 O at 2.79 Å, where O had 1 Ti at 1.83 Å, 2 In at 2.12 to 2.21 Å and 1 O at 2.65 Å, and lies 0.7 Å off the site. At a charge of 0 the defect has the localised electron. 76% of its orbital is on one Ti, with 9% on another Ti nearby. The first Ti's 4 bonds to O, of 1.77 to 2.21 Å, lengthen by between 0.04 and 0.09 Å, and its bond to Cl, of 2.34 Å, lengthens by 0.01 Å.", "At a charge of −1 it or the atoms near it can rearrange, but the best such structure that was found misses being stable by 0.33 eV where it comes nearest: it has 1 Ti at 2.32 Å and 1 In at 2.56 Å, where O had 1 Ti at 1.83 Å and 2 In at 2.12 to 2.21 Å (of which 1 In is now 3.07 Å away), and lies 1.4 Å off the site.", "These energies put the crystal 33 meV per atom above its competing phases of other formulas, so it is taken as level with them, which narrows the chemical potentials' range or fixes them.", "At a charge of 0 the defect can capture a hole from the valence-band top, which frees 3.83 eV. The atoms then move, by 1.5 amu^½ Å in mass-weighted distance, and give 0.80 eV to phonons, so the emission peaks at 3.03 eV. Of that relaxation, 0.32 eV is the correction for the cell's size, mostly for the ions' polarisation beyond it. The motion and its forces are only those within the cell. By the forces that set off that motion, the phonons' mean energy is 90 meV, and so the Huang–Rhys factor is 8.9. That makes the band 0.63 eV wide at half its height in the cold, and 0.65 eV at 300 K. The two states' parabolas cross 2.9 eV up, which is the classical barrier to capture without light. Any error in HSE06's gap passes into these energies. Stiff modes rule the phonons' mean energy, so the Huang–Rhys factor is a lower bound. The hole is taken from its band's edge, though by this method it first traps itself in this crystal, by 0.47 eV, which would lower the zero-phonon line by as much. In our tests in GaN, this method's emission peaks were 0.15 to 0.9 eV too low.", "By this method an electron also traps itself in the perfect crystal, by 0.29 eV, so no more than the rest of its depth binds it to the defect.", "Cl₂ and O₂ are taken as no richer than at 1000 K and 1 bar, and all else is at 0 K. With the Fermi level less than 1.89 eV above the valence-band top its energy is below zero, so it would form until it had pushed the Fermi level back. The supercell's shape and volume were held, and the strain around this Cl reaches its images, so the formation energies may be too high or too low."]}, "run_times": {"this_property": ["Our DFT code, r²SCAN single point (11 atoms, 64 k-points): 7 s on 4 vCPUs (AMD EPYC).", "Our DFT code, HSE06 single point with band energies (11 atoms, 36 k-points, bands at 5 k-points): 35 s on 16 vCPUs (AMD EPYC).", "Our DFT code, r²SCAN single point with band energies (11 atoms, 144 k-points, bands at 4 k-points): 9 s on 4 vCPUs (AMD EPYC).", "Our DFT code, r²SCAN DFPT Γ-point phonons, permittivity and Born charges with their ground state (11 atoms, 64 k-points, further k-points of its own for the field's response): 20 s on 16 vCPUs (AMD EPYC).", "pydefect, finite-size charge corrections, 20 runs: 2 to 3 s each on 4 vCPUs (AMD EPYC), summing to 47 s.", "Our DFT code, r²SCAN single point, 5 runs (66 atoms, 1 k-point): from 19 s (charged cell) to 66 s on 4 vCPUs (Intel Xeon), summing to 2.8 min.", "Our DFT code, r²SCAN single point with band energies (11 atoms, 144 k-points, bands at 16 k-points): 15 s on 4 vCPUs (Intel Xeon).", "Its runs, timed or not, include those on the perfect crystal, and any on an element, but not those behind its hull of competing phases."]}}